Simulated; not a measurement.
{"formula": "U3HfSb5", "space_group": "P6_3/mcm", "property": "relaxed structure and formation energy", "method": {"name": "r²SCAN+rVV10", "program": "dft", "known_error": "On compounds of Pa to Cm in our tests, with or without rVV10, it missed over 50 measured formation enthalpies by 0.07 to 0.08 eV per atom and 147 volumes by 2.2% on average. Its competing phases and elements may have used any of our builds. Put on one zero, their energies agreed within 0.13 meV per atom in nine of ten, but about one magnetic run in fifty ended in another state."}, "notes": ["A learned potential took the relaxation's first steps, and DFT finished it. No distortion of lower symmetry was looked for, except any that an order of spins or orbitals brings, so the crystal may be unstable against one.", "The values with spin–orbit coupling rest on a further run, with no atom moved and the spins started along c. All the others leave it out. With Pa to Cm we haven't tested the coupling's effect on the formation energy against measurement, and it can differ much between functionals and between programs.", "The hull is built from a list of measured and predicted phases of these elements, in the same method. Most of those were relaxed by a learned potential and then loosely by DFT, which in a few left the potential's cell as it was.", "In our tests the cohesive energies of 22 transition metals missed by 0.4 eV per atom on average, and a compound carries its elements' errors in proportion.", "In our tests the cohesive energies of Th to Cm missed by up to 1 eV per atom.", "The states at the Fermi level are averaged over about 0.1 eV.", "A label such as Sb1 counts that element's sites, in the structure's order.", "Our list of phases has no other structure of this formula, so none was compared.", "A partly filled 5f shell has several states in r²SCAN, and a calculation can end in one that is up to 0.1 eV per atom above the lowest, with another gap and another ranking of the magnetic orders. In our tests, r²SCAN's volumes for metals with moments on uranium ran from 4% too small to 7% too large.", "The moments on uranium are the spins alone, without the orbital moment, which opposes the spin and is usually as large or larger. The real moments on uranium, and their order, may be quite different, and in many such metals they vanish.", "Uranium has no stable isotope, so this crystal is radioactive.", "DFT can miss strong correlation in the 5f bands of uranium, so the real states at the Fermi level may be quite different.", "r²SCAN+rVV10 can give a metal moments that are too large, or that the real one lacks, and can choose the wrong order."], "caution": "Some of these results are doubtful; see the notes after them.", "structure": {"cell": {"a": 9.317, "c": 6.193}, "sites": [["U", "6g", 0.3871, 0, 0.25], ["Hf", "2b", 0, 0, 0], ["Sb", "4d", "1/3", "2/3", 0], ["Sb", "6g", 0.7331, 0, 0.25]], "relaxed_in": "r²SCAN+rVV10", "before_relaxation": {"source": "a calculated one from the Materials Project", "space_group": "P6_3/mcm", "cell": {"a": 9.325, "c": 6.257}, "sites": [["U", "6g", 0.3862, 0, 0.25], ["Hf", "2b", 0, 0, 0], ["Sb", "4d", "1/3", "2/3", 0], ["Sb", "6g", 0.7342, 0, 0.25]]}}, "values": {"formation_energy_eV_per_atom": -0.686, "energy_above_hull_meV_per_atom": 0, "cohesive_energy_eV_per_atom": 4.98, "band_gap_eV": 0.0, "states_at_fermi_level_per_eV_per_atom": 0.59, "unenhanced_sommerfeld_coefficient_mJ_per_K2_per_mol_of_atoms": 1.38, "density_g_per_cm3": 10.71, "volume_Å3_per_atom": 25.86, "magnetic_order": "antiferromagnetic", "kind_of_order_is_decided_in_this_method": false, "net_moment_μB_per_formula_unit": 0.0, "formation_energy_with_spin_orbit_eV_per_atom": -0.683, "band_gap_with_spin_orbit_eV": 0.0, "states_at_fermi_level_with_spin_orbit_per_eV_per_atom": 0.62, "dimensions_of_bonding": 3, "is_polar": false, "nearest_neighbours_Å": {"Hf–Sb": 2.93, "Sb–Sb": 3.1, "U–Sb": 3.2}, "neighbours": {"U": "9 Sb at 3.20 to 3.29 Å and 2 U at 3.74 Å", "Hf": "6 Sb at 2.93 Å and 2 Hf at 3.10 Å", "Sb1": "2 Sb at 3.10 Å and 6 U at 3.28 Å", "Sb2": "2 Hf at 2.93 Å and 5 U (2 at 3.20, 1 at 3.22 and 2 at 3.29 Å)"}, "shortest_distances_of_other_pairs_Å": {"U–Hf": 3.92}, "lowest_mixture_of_other_formulas": [{"formula": "U4Sb5", "space_group": "P6_3/mcm", "share_of_atoms": 0.75, "formation_energy_eV_per_atom": -0.635, "structure_is_by_analogy": true}, {"formula": "HfSb", "space_group": "Cmcm", "share_of_atoms": 0.153, "formation_energy_eV_per_atom": -0.651, "structure_is_from": "the Materials Project"}, {"formula": "Hf5Sb9", "space_group": "P4/n", "share_of_atoms": 0.097, "formation_energy_eV_per_atom": -0.523, "structure_is_from": "the Materials Project"}], "energy_above_that_mixture_meV_per_atom": -59}, "notes_on_the_results": {"notes": ["The formation energy is relative to α-U, hcp Hf and rhombohedral Sb.", "The relaxed crystal is itself among the listed phases, one from the Materials Project, and the Materials Project or the COD lists a sample in its space group.", "The magnetic order is undecided, since the lowest states are too close to rank with confidence.", "In its magnetic order, a distortion shifts atoms by up to 0.01 Å, which is averaged out in the structure that is given."]}, "run_times": {"relaxation_and_ground_state": ["r²SCAN+rVV10 single point (18 atoms, 36 k-points, spin-polarised): 1.9 min on 4 vCPUs (AMD EPYC).", "r²SCAN+rVV10 single point, 20 runs (spin-polarised): from 56 s (18 atoms, 175 k-points, light settings) to 48 min (36 atoms, 144 k-points) on 16 vCPUs, summing to 2.8 h.", "r²SCAN+rVV10 relaxation, 6 runs (spin-polarised): from 3.2 min (18 atoms, 96 k-points, 5 steps) to 1.8 h (36 atoms, 144 k-points, 5 steps) on 16 vCPUs (AMD EPYC), summing to 2.4 h.", "r²SCAN+rVV10 single point (18 atoms, 175 k-points, light settings): 9 s on 16 vCPUs (AMD EPYC).", "r²SCAN+rVV10 single point with band energies (36 atoms, 144 k-points, bands at 84 k-points, spin-polarised): 53 min on 16 vCPUs (AMD EPYC).", "r²SCAN+rVV10 single point with density of states (36 atoms, 30 k-points, 240-point k-mesh for the density of states, spin-polarised): 20 min on 16 vCPUs (AMD EPYC).", "r²SCAN+rVV10+SOC single point with density of states (36 atoms, 30 k-points, 240-point k-mesh for the density of states): 10 min on 16 vCPUs (AMD EPYC).", "Together these used 105 vCPU-hours."]}}